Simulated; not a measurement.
{"material": "amorphous Si₁O₁.₂₂N₀.₅₂ on monolayer MoSe₂", "family": "amorphous insulators on monolayer channels", "design": {"channel": "MoSe2", "host": "Si", "guest": "Si", "share": 0.4, "nitrogen": 0.3}, "what": "one periodic stack of amorphous Si₁O₁.₂₂N₀.₅₂ and monolayer MoSe₂, with two interfaces", "formula": "Mo12H8N28O66Se24Si52", "method": "A stack is periodic, with one perfect trigonal prismatic sheet of 12 formula units between the two faces of a film of the insulator. The film was melted and quenched alone by the learned potential PET-MAD, with every mass set to 25 u, and four hydrogens on each face, which extra anions balance (two H₂O in an oxide). Restraints kept it within 21 Å, the anions apart, and each hydrogen on an anion near its face. That potential, with D3's dispersion, laid the sheet on the film and set the stack's height. Then r²SCAN+rVV10 relaxed its atoms for up to about eight steps at Γ, and r²SCAN at one other k-point lined up the sheet and the film's middle by the potentials at their atoms. The insulator's edges are medians over 6 cells of the glass alone, which PET-MAD quenched and r²SCAN relaxed. They are from PBE0 with 1/ε∞ of exact exchange, in one snapshot of PET-MAD's zero-point and 300 K vibrations. The sheet is cut from the 2H crystal, as r²SCAN+rVV10 relaxes that. Its edges are the free sheet's in HSE06, each moved as spin–orbit coupling moves r²SCAN's. The code is our DFT code, but for the crystal, the spin–orbit shifts and the glass's ε∞, which are VASP's.", "check_against_measurements": {"summary": "This method failed its check, against 20 barriers for holes by photoemission on MoS₂ and WS₂ of one or more layers. A change of insulator was 1.31 eV off (root mean square), where 0.5 was allowed and predicting no change gives 1.28. The values were 1.0 eV off, and the worst, one each of TiO₂ and ZnO, 2.5 eV. Three changes of channel on silica were 0.95 eV off, against 0.57. Six conduction edges by internal photoemission were from 0.4 eV too low to 1.4 eV too high. These figures are from before hydrogen was tethered to the anions in the melt. The channel's gap, which the barrier for electrons subtracts, is unchecked, as are the density, the permittivity and the bonds.", "properties": {}}, "caveats": ["The barriers rest on the dipoles of the film's faces, which the potential and the assumed amount of hydrogen set, and the standard errors leave that out. The potential feels no long-range field, and nothing keeps a film unpolarised. So a stack's barriers are for the film's middle, between faces whose own can differ by 2 eV. An insulator that is grown on a sheet may meet it quite differently, and its screening of the sheet's gap isn't included.", "A stack has a gap if r²SCAN gives it over 0.3 eV at its one k-point. The others are averaged in, and the mean is unsound if they are the majority.", "By our own rule, a cell is partly crystallised if its cations' strongest Bragg peak is over half a perfect crystal's. Glassy ones have 0.15 to 0.4 of it, and some lie between.", "The hybrid's gaps of these glasses can miss those of real films by about 2 eV either way. Silica's is 9.9 eV against a measured 8.9 (Afanas'ev and Stesmans, 2000).", "The quick quench leaves defects in some films, such as molecules of water, or silicon with under four anions."], "this_stack": {"electron_barrier_ev": 1.989, "hole_barrier_ev": 2.789, "r2scan_gap_at_one_k_point_ev": 2.0}, "mean_of_all_stacks": {"electron_barrier_ev": 2.348, "hole_barrier_ev": 2.429, "percent_with_a_gap": 68.75}, "partly_crystallised": false, "strongest_bragg_peak_of_the_cations": 0.207, "closest_pair_across_without_hydrogen": {"atoms": "Se–O", "angstrom": 3.1}, "hydrogens_on_no_anion": 0, "oxygens_with_two_or_more_hydrogens": 0, "silicons_with_under_four_anions": 7, "quench_ps": 13.8, "structure_from_learned_potential": {"lattice_angstrom": [[11.46, 0.0, 0.0], [-5.73, 9.924, 0.0], [0.0, 0.0, 29.298]], "sites_fractional": [["Mo", 0.1687, 0.6791, 0.0584], ["Se", 0.836, 0.3454, 0.0025], ["Se", 0.8354, 0.348, 0.1158], ["Mo", 0.3361, 0.0133, 0.0592], ["Se", 0.0025, 0.6801, 0.0016], ["Se", 0.0016, 0.6812, 0.113], ["Mo", 0.1698, 0.18, 0.0597], ["Se", 0.8356, 0.8475, 0.0024], ["Se", 0.8359, 0.8457, 0.1152], ["Mo", 0.3357, 0.5133, 0.0592], ["Se", 0.0029, 0.1816, 0.0044], ["Se", 0.0026, 0.1802, 0.116], ["Mo", 0.5032, 0.8459, 0.0591], ["Se", 0.1684, 0.5117, 0.0025], ["Se", 0.1693, 0.5146, 0.1156], ["Mo", 0.5029, 0.3466, 0.059], ["Se", 0.171, 0.0154, 0.0026], ["Se", 0.169, 0.0122, 0.1157], ["Mo", 0.6688, 0.6795, 0.0587], ["Se", 0.3355, 0.3462, 0.0029], ["Se", 0.3367, 0.3473, 0.1158], ["Mo", 0.8356, 0.013, 0.0595], ["Se", 0.502, 0.6792, 0.0024], ["Se", 0.5026, 0.6794, 0.1155], ["Mo", 0.6695, 0.1798, 0.0594], ["Se", 0.3366, 0.8463, 0.0028], ["Se", 0.335, 0.8453, 0.1153], ["Mo", 0.8349, 0.5128, 0.0582], ["Se", 0.503, 0.1797, 0.0028], ["Se", 0.5026, 0.1799, 0.1156], ["Mo", 0.0029, 0.848, 0.0581], ["Se", 0.668, 0.5125, 0.0019], ["Se", 0.6696, 0.5133, 0.1151], ["Mo", 0.0025, 0.3476, 0.0598], ["Se", 0.6699, 0.0135, 0.0028], ["Se", 0.6687, 0.0128, 0.1158], ["O", 0.009, 0.5314, 0.8341], ["N", 0.3212, 0.4984, 0.4184], ["Si", 0.1517, 0.2648, 0.5253], ["O", 0.7722, 0.4018, 0.876], ["Si", 0.9067, 0.4565, 0.3874], ["Si", 0.6385, 0.7531, 0.5764], ["Si", 0.7692, 0.9204, 0.7629], ["Si", 0.3345, 0.8655, 0.6722], ["O", 0.5166, 0.3612, 0.8646], ["Si", 0.4141, 0.1524, 0.2883], ["O", 0.2174, 0.5791, 0.5828], ["O", 0.576, 0.2678, 0.2847], ["Si", 0.4452, 0.5295, 0.7408], ["Si", 0.7112, 0.7408, 0.8461], ["Si", 0.0174, 0.5295, 0.4696], ["O", 0.9885, 0.9042, 0.6451], ["O", 0.6664, 0.223, 0.4579], ["Si", 0.9715, 0.9866, 0.8768], ["O", 0.9531, 0.9732, 0.4383], ["Si", 0.5722, 0.1217, 0.6119], ["O", 0.6451, 0.42, 0.5026], ["Si", 0.2296, 0.1469, 0.3578], ["O", 0.3185, 0.4017, 0.7143], ["Si", 0.3521, 0.7216, 0.5927], ["O", 0.7319, 0.1027, 0.3934], ["O", 0.6696, 0.1069, 0.3063], ["O", 0.8452, 0.2673, 0.7198], ["O", 0.6443, 0.0306, 0.6033], ["Si", 0.2851, 0.4592, 0.3664], ["O", 0.8566, 0.2884, 0.8079], ["O", 0.1634, 0.3373, 0.2682], ["N", 0.173, 0.836, 0.6785], ["O", 0.4805, 0.7041, 0.5813], ["N", 0.3481, 0.0982, 0.3417], ["N", 0.6952, 0.6423, 0.5611], ["O", 0.6019, 0.9621, 0.4663], ["O", 0.9083, 0.4515, 0.6588], ["Si", 0.1422, 0.042, 0.7934], ["Si", 0.1527, 0.6659, 0.8238], ["N", 0.8194, 0.9266, 0.3541], ["N", 0.7598, 0.4431, 0.5866], ["Si", 0.39, 0.604, 0.8266], ["O", 0.9997, 0.4335, 0.4257], ["Si", 0.6067, 0.1502, 0.2646], ["N", 0.2899, 0.6588, 0.8349], ["N", 0.8369, 0.8778, 0.717], ["Si", 0.1704, 0.6682, 0.3376], ["N", 0.1013, 0.0785, 0.3226], ["N", 0.7152, 0.8347, 0.6256], ["O", 0.0703, 0.932, 0.8951], ["O", 0.7053, 0.3999, 0.7111], ["Si", 0.8345, 0.8667, 0.4031], ["Si", 0.1774, 0.4858, 0.5382], ["O", 0.6949, 0.8077, 0.4331], ["O", 0.88, 0.4382, 0.4998], ["O", 0.3427, 0.7445, 0.6467], ["N", 0.794, 0.8058, 0.7956], ["O", 0.2099, 0.1882, 0.7685], ["Si", 0.0867, 0.8462, 0.6317], ["Si", 0.4969, 0.833, 0.7299], ["O", 0.6792, 0.1688, 0.2164], ["O", 0.4698, 0.6943, 0.4807], ["O", 0.1287, 0.6832, 0.2859], ["O", 0.588, 0.531, 0.742], ["N", 0.2428, 0.5506, 0.3294], ["O", 0.4163, 0.9992, 0.6393], ["O", 0.9537, 0.8767, 0.5486], ["O", 0.8569, 0.6521, 0.7356], ["Si", 0.7788, 0.3285, 0.6862], ["O", 0.1509, 0.9983, 0.493], ["O", 0.0768, 0.3216, 0.7624], ["N", 0.2922, 0.4435, 0.5164], ["O", 0.0581, 0.3322, 0.5436], ["O", 0.9286, 0.1725, 0.2274], ["N", 0.2778, 0.8131, 0.3617], ["O", 0.0134, 0.6175, 0.206], ["O", 0.4404, 0.0418, 0.2611], ["Si", 0.69, 0.9652, 0.6426], ["N", 0.7064, 0.8425, 0.5249], ["O", 0.3315, 0.9963, 0.9048], ["O", 0.2121, 0.1134, 0.4119], ["N", 0.3966, 0.4887, 0.2667], ["N", 0.929, 0.1876, 0.3209], ["Si", 0.2659, 0.5177, 0.2728], ["Si", 0.9113, 0.2397, 0.7648], ["O", 0.8747, 0.7469, 0.3981], ["Si", 0.1068, 0.071, 0.4542], ["N", 0.3561, 0.4714, 0.7927], ["O", 0.0271, 0.6715, 0.4541], ["Si", 0.6937, 0.4995, 0.5503], ["Si", 0.2995, 0.3254, 0.2855], ["O", 0.5466, 0.6873, 0.8416], ["Si", 0.7868, 0.1788, 0.3447], ["N", 0.3641, 0.8682, 0.7292], ["Si", 0.6748, 0.4561, 0.8536], ["Si", 0.3529, 0.9847, 0.5805], ["N", 0.4874, 0.1323, 0.5681], ["N", 0.1505, 0.1575, 0.5618], ["O", 0.4593, 0.6737, 0.7266], ["Si", 0.1818, 0.8262, 0.738], ["O", 0.1512, 0.57, 0.4985], ["N", 0.0811, 0.8977, 0.7593], ["Si", 0.3604, 0.9714, 0.3686], ["N", 0.1869, 0.9387, 0.5866], ["Si", 0.8822, 0.6547, 0.4374], ["O", 0.614, 0.8906, 0.7688], ["O", 0.9879, 0.6873, 0.6154], ["Si", 0.7391, 0.3811, 0.4698], ["N", 0.7404, 0.4577, 0.7999], ["O", 0.8242, 0.689, 0.4834], ["Si", 0.3606, 0.5403, 0.4703], ["Si", 0.8855, 0.5318, 0.6188], ["N", 0.8007, 0.8747, 0.8819], ["O", 0.3311, 0.2163, 0.2634], ["O", 0.0208, 0.5873, 0.3613], ["O", 0.4782, 0.0373, 0.4059], ["Si", 0.6205, 0.0806, 0.4317], ["Si", 0.8607, 0.9159, 0.6605], ["Si", 0.8136, 0.7765, 0.5245], ["Si", 0.2011, 0.9339, 0.8718], ["Si", 0.9519, 0.0537, 0.3333], ["O", 0.2232, 0.5822, 0.2328], ["O", 0.1322, 0.6951, 0.7697], ["Si", 0.2257, 0.3363, 0.7612], ["O", 0.8193, 0.3312, 0.3548], ["Si", 0.0697, 0.5642, 0.247], ["O", 0.8579, 0.0818, 0.7709], ["O", 0.3546, 0.8457, 0.5656], ["Si", 0.1141, 0.0048, 0.5478], ["O", 0.5821, 0.9183, 0.6846], ["O", 0.2515, 0.0385, 0.8281], ["O", 0.7129, 0.6088, 0.8658], ["O", 0.8475, 0.0548, 0.6598], ["O", 0.0201, 0.0324, 0.8242], ["Si", 0.9895, 0.2793, 0.2706], ["Si", 0.7192, 0.51, 0.7481], ["Si", 0.9018, 0.8042, 0.7528], ["O", 0.1513, 0.7836, 0.8547], ["O", 0.1158, 0.2088, 0.4727], ["N", 0.7953, 0.485, 0.4216], ["N", 0.9697, 0.408, 0.2632], ["Si", 0.8543, 0.4196, 0.8275], ["O", 0.0074, 0.1198, 0.9067], ["N", 0.2987, 0.3271, 0.3445], ["O", 0.6654, 0.221, 0.6524], ["Si", 0.6197, 0.8316, 0.4756], ["H", 0.494, 0.5509, 0.2747], ["H", 0.9266, 0.0876, 0.2283], ["H", 0.0513, 0.7136, 0.2053], ["H", 0.7693, 0.1804, 0.2159], ["H", 0.3376, 0.9391, 0.9277], ["H", 0.7672, 0.8683, 0.9144], ["H", 0.9444, 0.1519, 0.9056], ["H", 0.4779, 0.2647, 0.8648]]}, "structure_after_r2scan": {"lattice_angstrom": [[11.46, 0.0, 0.0], [-5.73, 9.924, 0.0], [0.0, 0.0, 29.298]], "sites_fractional": [["Mo", 0.2326, 0.7635, 0.0592], ["Se", 0.8993, 0.4308, 0.0023], ["Se", 0.8977, 0.429, 0.1157], ["Mo", 0.3993, 0.0982, 0.0592], ["Se", 0.0663, 0.7639, 0.0023], ["Se", 0.0664, 0.7655, 0.1152], ["Mo", 0.2327, 0.2644, 0.0592], ["Se", 0.899, 0.9301, 0.003], ["Se", 0.9, 0.9313, 0.1158], ["Mo", 0.399, 0.5974, 0.0592], ["Se", 0.0666, 0.2659, 0.0027], ["Se", 0.0662, 0.2647, 0.1161], ["Mo", 0.5676, 0.9307, 0.0592], ["Se", 0.2323, 0.5972, 0.0024], ["Se", 0.2324, 0.5975, 0.1161], ["Mo", 0.566, 0.4306, 0.0591], ["Se", 0.2329, 0.0984, 0.0022], ["Se", 0.2328, 0.0979, 0.116], ["Mo", 0.7325, 0.763, 0.0595], ["Se", 0.3993, 0.431, 0.0024], ["Se", 0.3992, 0.4307, 0.116], ["Mo", 0.9, 0.0982, 0.059], ["Se", 0.5665, 0.7634, 0.0025], ["Se", 0.566, 0.7637, 0.1161], ["Mo", 0.7322, 0.2634, 0.0587], ["Se", 0.4002, 0.9304, 0.0035], ["Se", 0.4002, 0.9311, 0.1158], ["Mo", 0.8991, 0.597, 0.0592], ["Se", 0.5655, 0.2641, 0.0021], ["Se", 0.5661, 0.264, 0.1159], ["Mo", 0.067, 0.9317, 0.0589], ["Se", 0.7327, 0.597, 0.0024], ["Se", 0.7327, 0.5965, 0.1161], ["Mo", 0.0658, 0.4313, 0.0594], ["Se", 0.7333, 0.0972, 0.002], ["Se", 0.7338, 0.0977, 0.1155], ["O", 0.0013, 0.523, 0.8359], ["N", 0.3016, 0.4763, 0.4186], ["Si", 0.1335, 0.2416, 0.5268], ["O", 0.7621, 0.3843, 0.8748], ["Si", 0.8829, 0.4308, 0.3865], ["Si", 0.6235, 0.7311, 0.5767], ["Si", 0.7625, 0.9075, 0.7628], ["Si", 0.3243, 0.8476, 0.6723], ["O", 0.5068, 0.3424, 0.8618], ["Si", 0.3876, 0.127, 0.2887], ["O", 0.2018, 0.5609, 0.5816], ["O", 0.5496, 0.2417, 0.2851], ["Si", 0.4396, 0.5153, 0.7409], ["Si", 0.7054, 0.7256, 0.846], ["Si", 0.9982, 0.5009, 0.4684], ["O", 0.9764, 0.8848, 0.6448], ["O", 0.6445, 0.1966, 0.4582], ["Si", 0.9673, 0.9739, 0.8784], ["O", 0.9306, 0.9459, 0.4412], ["Si", 0.5618, 0.1032, 0.6116], ["O", 0.6282, 0.3957, 0.5036], ["Si", 0.2074, 0.1258, 0.3584], ["O", 0.314, 0.3888, 0.7138], ["Si", 0.3377, 0.7017, 0.5922], ["O", 0.7075, 0.0768, 0.393], ["O", 0.6405, 0.0791, 0.3068], ["O", 0.8336, 0.2495, 0.72], ["O", 0.6323, 0.011, 0.6024], ["Si", 0.2647, 0.4384, 0.3663], ["O", 0.8569, 0.279, 0.8078], ["O", 0.1358, 0.3107, 0.2687], ["N", 0.1637, 0.8211, 0.679], ["O", 0.4655, 0.6824, 0.5819], ["N", 0.3233, 0.0738, 0.3423], ["N", 0.6801, 0.6205, 0.5618], ["O", 0.5823, 0.937, 0.4663], ["O", 0.9014, 0.4313, 0.6578], ["Si", 0.1336, 0.0286, 0.7932], ["Si", 0.1464, 0.6549, 0.8251], ["N", 0.8014, 0.9037, 0.3558], ["N", 0.7516, 0.4261, 0.5862], ["Si", 0.3839, 0.5906, 0.8264], ["O", 0.9775, 0.4061, 0.4238], ["Si", 0.5785, 0.1231, 0.2649], ["N", 0.2817, 0.6427, 0.8352], ["N", 0.8288, 0.8634, 0.7168], ["Si", 0.1456, 0.6435, 0.3371], ["N", 0.0792, 0.0593, 0.3229], ["N", 0.7029, 0.8149, 0.6256], ["O", 0.0724, 0.9266, 0.8961], ["O", 0.6995, 0.3874, 0.7089], ["Si", 0.8157, 0.8418, 0.4044], ["Si", 0.16, 0.4625, 0.5382], ["O", 0.6746, 0.7793, 0.4338], ["O", 0.8616, 0.4091, 0.4989], ["O", 0.3275, 0.725, 0.6461], ["N", 0.7858, 0.7913, 0.795], ["O", 0.2002, 0.1742, 0.7678], ["Si", 0.0764, 0.8286, 0.632], ["Si", 0.4898, 0.8188, 0.73], ["O", 0.6506, 0.1418, 0.2168], ["O", 0.4514, 0.6705, 0.4818], ["O", 0.1054, 0.6605, 0.2855], ["O", 0.5819, 0.5163, 0.7418], ["N", 0.2169, 0.5265, 0.3295], ["O", 0.4054, 0.9813, 0.6393], ["O", 0.9382, 0.854, 0.5491], ["O", 0.8506, 0.6385, 0.7348], ["Si", 0.7704, 0.3114, 0.6855], ["O", 0.1349, 0.9774, 0.4935], ["O", 0.0708, 0.3093, 0.76], ["N", 0.2733, 0.4188, 0.5166], ["O", 0.0415, 0.3097, 0.546], ["O", 0.9021, 0.1487, 0.2263], ["N", 0.2514, 0.7876, 0.3627], ["O", 0.9921, 0.5974, 0.2048], ["O", 0.4123, 0.0152, 0.2618], ["Si", 0.6787, 0.9467, 0.6418], ["N", 0.69, 0.819, 0.5248], ["O", 0.3364, 0.9982, 0.9016], ["O", 0.1873, 0.0902, 0.4123], ["N", 0.3676, 0.4615, 0.2667], ["N", 0.9013, 0.1616, 0.32], ["Si", 0.2374, 0.4912, 0.2726], ["Si", 0.9058, 0.2266, 0.7643], ["O", 0.8572, 0.7232, 0.399], ["Si", 0.0853, 0.0474, 0.4554], ["N", 0.3488, 0.4577, 0.7923], ["O", 0.0084, 0.6439, 0.4537], ["Si", 0.6809, 0.4791, 0.5505], ["Si", 0.2718, 0.2987, 0.2859], ["O", 0.5413, 0.6747, 0.8407], ["Si", 0.7599, 0.1526, 0.3442], ["N", 0.3553, 0.8514, 0.7292], ["Si", 0.6652, 0.4378, 0.8519], ["Si", 0.3414, 0.9662, 0.5804], ["N", 0.4758, 0.114, 0.5683], ["N", 0.135, 0.1349, 0.563], ["O", 0.4551, 0.6604, 0.7271], ["Si", 0.173, 0.8119, 0.7384], ["O", 0.1324, 0.5418, 0.4972], ["N", 0.0724, 0.8843, 0.759], ["Si", 0.3352, 0.9464, 0.3694], ["N", 0.1752, 0.9198, 0.5865], ["Si", 0.8641, 0.6294, 0.4378], ["O", 0.6084, 0.8803, 0.7683], ["O", 0.9804, 0.669, 0.616], ["Si", 0.7194, 0.3548, 0.47], ["N", 0.7345, 0.4423, 0.7986], ["O", 0.8095, 0.6639, 0.4848], ["Si", 0.3416, 0.5171, 0.4705], ["Si", 0.8789, 0.5132, 0.6182], ["N", 0.7973, 0.8563, 0.8827], ["O", 0.3042, 0.1901, 0.2638], ["O", 0.995, 0.5626, 0.3606], ["O", 0.4541, 0.0109, 0.4067], ["Si", 0.5974, 0.0542, 0.4317], ["Si", 0.8488, 0.8974, 0.6601], ["Si", 0.7982, 0.7544, 0.5246], ["Si", 0.2009, 0.9274, 0.8715], ["Si", 0.9295, 0.0323, 0.334], ["O", 0.1985, 0.5577, 0.2323], ["O", 0.1251, 0.6829, 0.7709], ["Si", 0.2195, 0.3233, 0.7603], ["O", 0.7928, 0.3052, 0.3543], ["Si", 0.0466, 0.5429, 0.2461], ["O", 0.8529, 0.0689, 0.7707], ["O", 0.3431, 0.8275, 0.5652], ["Si", 0.0982, 0.9826, 0.5482], ["O", 0.5707, 0.9011, 0.6837], ["O", 0.2459, 0.0261, 0.8264], ["O", 0.7033, 0.5906, 0.864], ["O", 0.8364, 0.0364, 0.6586], ["O", 0.0132, 0.0181, 0.8253], ["Si", 0.9623, 0.2545, 0.2697], ["Si", 0.7134, 0.4954, 0.747], ["Si", 0.8936, 0.7896, 0.7525], ["O", 0.1512, 0.7757, 0.8556], ["O", 0.0917, 0.1833, 0.4746], ["N", 0.7744, 0.4597, 0.4222], ["N", 0.9478, 0.3863, 0.2625], ["Si", 0.8492, 0.4073, 0.8273], ["O", 0.9991, 0.1062, 0.908], ["N", 0.2758, 0.3043, 0.3451], ["O", 0.656, 0.2024, 0.652], ["Si", 0.6015, 0.8073, 0.4759], ["H", 0.4669, 0.5234, 0.2719], ["H", 0.8936, 0.061, 0.2277], ["H", 0.0302, 0.6936, 0.2039], ["H", 0.7424, 0.1583, 0.2154], ["H", 0.3497, 0.9542, 0.9276], ["H", 0.7631, 0.8482, 0.9152], ["H", 0.9324, 0.1334, 0.9095], ["H", 0.4682, 0.2463, 0.865]]}, "definitions": "The barrier for holes is the channel's valence edge less the insulator's, and that for electrons is the insulator's conduction edge less the channel's. By our own rule, the glass's valence edge passes over one filled level for every 20 anions, which in oxides usually puts it 0.2 to 0.7 eV under the highest, and with nitrogen can put it further. Its conduction edge passes over up to as many empty levels that are spread over fewer than ten atoms.", "run_times": ["r²SCAN and HSE06 on the channel in our DFT code, 2 runs (3 to 12 atoms): 10 to 58 s each on 16 vCPUs (AMD EPYC).", "melt, quench and vibrations of the glass with PET-MAD, 6 runs (118 atoms): 2,823 to 2,901 s each on 4 vCPUs (AMD EPYC).", "r²SCAN relaxation of the glass in our DFT code, 6 runs (118 atoms): 81 to 374 s each on 16 vCPUs (AMD EPYC, Intel Xeon).", "levels of the glass in our DFT code, once with HSE06 and twice with dielectric-dependent PBE0, 6 runs (118 atoms): 159 to 203 s each on 16 vCPUs (AMD EPYC).", "melt and quench of the film with PET-MAD, 16 runs (154 atoms): 1,053 to 3,859 s each on 4 vCPUs (AMD EPYC, Intel Xeon).", "relaxation of the sheet on the film with PET-MAD and D3, 16 runs (190 atoms): 431 to 784 s each on 4 vCPUs (AMD EPYC, Intel Xeon).", "r²SCAN+rVV10 relaxation of the stack in our DFT code, 16 runs (190 atoms): 70 to 214 s each on 16 vCPUs (AMD EPYC, Intel Xeon)."]}